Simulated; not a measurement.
{"formula": "Cu2MnSiS4", "space_group": "I-42m", "property": "lattice thermal conductivity", "of": {"temperature_K": 300}, "method": {"name": "the phonons' Boltzmann equation with three-phonon, four-phonon and isotope scattering but none by spins, and wave-like tunnelling between branches, on forces from r²SCAN", "program": "The DFT code, phono3py 4.13 and FourPhonon 1.3, with our own scripts for the force constants", "known_error": "In our test of r²SCAN near 300 K on 44 crystals that are bonded in three dimensions, it lay typically 13% above single crystals' measured values and 50% above polycrystals', and one in ten was off by a factor of 2. None of those was a metal or a magnet, or held hydrogen."}, "notes": ["The crystal is taken as perfectly ordered, and any mixing of its elements on one kind of site, as in a solid solution, would usually lower the conductivity, and greatly if their masses differ widely.", "The conductivity is a mean over directions, for the perfect lattice as it is at 0 K, whether or not that survives to this temperature.", "The force constants were fitted to the forces in 68 randomly displaced supercells, with Born charges found by perturbation theory with PBEsol+U, on the crystal as relaxed in that, with a U of 3.9 eV on Mn.", "The strongest bonds set the cubic forces' share, which says little of a loosely held atom.", "The carriers' medians are weighted by the heat that each mode carries, and that of the free path needn't be the product of the other two. These medians follow whichever modes still carry the heat, so more scattering can raise them.", "Branches are counted from the lowest at each wavevector.", "The phonons' mesh has 1,210 wavevectors, and a listed mode's share of the heat is that of all its equivalent wavevectors together. The modes nearest Γ also stand for the longer waves that the mesh misses, so their shares, and those of the lowest frequencies, depend on the mesh.", "Tunnelling between branches is in the conductivity, and is left out of the shares of the heat and of the medians.", "The heat capacity and the diffusivity too are the vibrations' alone.", "Wavevectors q are in the reciprocal axes of the conventional cell.", "The remaining notes are on the crystal's structure and ground state.", "r²SCAN can choose the wrong magnetic order, or give one to a crystal that really has none."], "caution": "The crystal's structure or ground state is in some doubt; see the notes after the results.", "structure": {"cell": {"a": 5.349, "c": 10.263}, "sites": [["Cu", "4d", 0, 0.5, 0.25], ["Mn", "2a", 0, 0, 0], ["Si", "2b", 0, 0, 0.5], ["S", "8i", 0.2277, 0.2277, 0.3753]], "relaxed_in": "r²SCAN", "starting_structure": "a calculated one from the Alexandria database"}, "values": {"conductivity_W_per_m_K": 5.5, "conductivity_by_axis_W_per_m_K": {"a": 5.7, "b": 5.7, "c": 5.3}, "isotopically_pure_conductivity_W_per_m_K": 5.6, "conductivity_in_100_nm_grains_W_per_m_K": 2.6, "conductivity_by_axis_within_one_100_nm_grain_W_per_m_K": {"a": 2.7, "b": 2.7, "c": 2.4}, "frequency_below_which_heat_is_carried_in_100_nm_grains_cm-1": {"50%": 52, "90%": 112}, "percent_of_heat_by_the_lowest_three_branches_in_100_nm_grains": 81, "lattice_thermal_diffusivity_mm2_per_s": 2.8, "isochoric_heat_capacity_MJ_per_m3_K": 1.98, "heat_carriers": {"median_free_path_nm": 130, "median_speed_km_per_s": 2.7, "median_lifetime_ps": 40, "percent_of_heat_capacity_that_carries_half_the_heat": 0.32}, "frequency_below_which_heat_is_carried_cm-1": {"50%": 37, "90%": 72}, "percent_of_heat_by_frequency_cm-1": {"0 to 20": 17, "20 to 40": 38, "40 to 60": 28, "60 to 80": 8, "80 to 100": 3, "100 to 120": 1, "over 120": 4}, "percent_of_heat_by_branch": {"1": 37, "2": 34, "3": 21, "4": 0, "5": 1, "6": 2, "7 to 24": 5}, "modes_that_carry_the_most_heat": [{"branch": 2, "at": "q = (1/11, 0, 0)", "equivalent_wavevectors": 4, "frequency_cm-1": 19, "speed_km_per_s": 3.2, "lifetime_ps": 220, "percent_of_heat": 6.7}, {"branch": 3, "at": "q = (1/11, 0, 0)", "equivalent_wavevectors": 4, "frequency_cm-1": 30, "speed_km_per_s": 5.2, "lifetime_ps": 77, "percent_of_heat": 6.2}, {"branch": 1, "at": "q = (1/11, 0, 0)", "equivalent_wavevectors": 4, "frequency_cm-1": 17, "speed_km_per_s": 3.1, "lifetime_ps": 180, "percent_of_heat": 4.9}, {"branch": 3, "at": "q = (1/11, 0, 1/5)", "equivalent_wavevectors": 8, "frequency_cm-1": 48, "speed_km_per_s": 5.2, "lifetime_ps": 29, "percent_of_heat": 4.3}, {"branch": 1, "at": "q = (1/11, 0, 1/5)", "equivalent_wavevectors": 8, "frequency_cm-1": 19, "speed_km_per_s": 2.2, "lifetime_ps": 140, "percent_of_heat": 4.0}, {"branch": 2, "at": "q = (1/11, 0, 1/5)", "equivalent_wavevectors": 8, "frequency_cm-1": 29, "speed_km_per_s": 3.1, "lifetime_ps": 73, "percent_of_heat": 4.0}, {"branch": 1, "at": "q = (1/11, 1/11, 1/5)", "equivalent_wavevectors": 8, "frequency_cm-1": 26, "speed_km_per_s": 2.4, "lifetime_ps": 100, "percent_of_heat": 2.8}, {"branch": 3, "at": "q = (0, 0, 1/5)", "equivalent_wavevectors": 2, "frequency_cm-1": 34, "speed_km_per_s": 5.1, "lifetime_ps": 62, "percent_of_heat": 2.8}], "heat_capacity_weighted_anharmonic_linewidth_percent_of_frequency": 2.7, "cubic_forces_at_classical_thermal_displacements_percent_of_harmonic": 20, "four_phonon_percent_of_heat_carrying_phonons_scattering": 14, "tunnelling_percent_of_conductivity": 2}, "ground_state": {"method": "r²SCAN", "program": "dft", "energy_above_hull_meV_per_atom": 0, "magnetic_order": "antiferromagnetic"}, "notes_on_the_results": {"notes": ["The forces are those of the antiferromagnetic state that was calculated, at 0 K. Its spins then have less symmetry than the crystal, so the fit averages the force constants over their domains, and misses the harmonic forces by 0.8%. Heat that the spins carry is left out, and so is their scattering of phonons. That scattering would lower the lattice's part, above all where the spins are disordered. In our test at 300 K, MnF₂, MnO and MnTe, and NiO and Fe₂O₃ with a U, came out at 0.7 to 1.4 times their measured conductivities, but Cr₂O₃ at 3.4 times.", "The conductivity would be 17% higher without four-phonon scattering, and unchanged in the relaxation-time approximation.", "Our own correction for the longest sound waves, which phono3py's mesh samples poorly, gives 18% of the conductivity.", "The grains' walls are taken to scatter every phonon. The conductivity in grains includes 0.14 W/(m K) of tunnelling, which was calculated again with the walls' scattering added to the modes' widths. The values by axis within one grain include tunnelling.", "By the fitted force constants, the lowest optical mode at Γ is 78 cm⁻¹, moving the atoms mostly perpendicular to c, with 40% of its kinetic energy on Cu, 36% on Mn and 23% on S; and the lowest mode of the waves that double the cell, at q = (1/2, 1/2, 0), is 58 cm⁻¹, moving the atoms mostly perpendicular to c, with 78% of its kinetic energy on Cu and 22% on S. A mode can be low because its atoms are heavy, so these shares needn't show which atom is held most loosely.", "A separate calculation of its harmonic spectrum, by frozen waves, found no imaginary mode at its own wavevectors.", "The remaining notes are on the crystal's structure and ground state.", "Without a U, the gap in r²SCAN of a compound with moments on an open d shell can be several times too narrow."]}, "run_times": {"this_property": ["Drawing of randomly displaced supercells: 1 s on 4 vCPUs (AMD EPYC).", "r²SCAN single point, 72 runs (spin-polarised): from 11 s (48 atoms, 6 k-points) to 68 s (80 atoms, 12 k-points) on 16 vCPUs (AMD EPYC), summing to 39 min.", "PBEsol+U single point (16 atoms, 50 k-points, spin-polarised): 22 s on 4 vCPUs (AMD EPYC).", "PBEsol+U single point (16 atoms, 144 k-points, spin-polarised): 17 s on 16 vCPUs (AMD EPYC).", "PBEsol+U relaxation (16 atoms, 50 k-points, spin-polarised, 5 steps): 14 s on 16 vCPUs (AMD EPYC).", "PBEsol+U single point with band energies, 2 runs (16 atoms, 144 k-points, spin-polarised): 17 s (bands at 5 k-points) and 51 s (bands at 77 k-points) on 16 vCPUs (AMD EPYC).", "PBEsol+U DFPT permittivity and Born charges with their ground state (16 atoms, 64 k-points, further k-points of its own for the field's response, spin-polarised): 89 s on 16 vCPUs (AMD EPYC).", "phono3py and FourPhonon, phonon Boltzmann transport with three-phonon scattering and randomly sampled four-phonon processes, after a fit of force constants to given forces (8 atoms, 1,210 three-phonon q-points): 3.9 min on 16 vCPUs (AMD EPYC).", "Together these used 12 vCPU-hours."]}}